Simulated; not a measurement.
{"formula": "Na2HAt", "space_group": "P4/nmm", "property": "relaxed structure and formation energy", "method": {"name": "r²SCAN", "program": "our DFT code", "known_error": "On compounds other than oxides and halides in our tests, it missed measured formation enthalpies by 0.06 eV per atom and volumes by 1.6% on average."}, "notes": ["A learned potential took the relaxation's first steps, and DFT finished it. No distortion of lower symmetry was looked for, except any that an order of spins or orbitals brings, so the crystal may be unstable against one.", "The values with spin–orbit coupling rest on a further run, with no atom moved. All the others leave it out. In our tests on six compounds, our DFT code and VASP differed by 0.01 eV per atom on average in the coupling's effect on the formation energy.", "The hull is built from a list of measured and predicted phases of these elements, in the same method. Most of those were relaxed by a learned potential and then loosely by DFT, which in a few left the potential's cell as it was.", "The formation energy leaves out zero-point energy, which matters with so much hydrogen.", "A label such as Na1 counts that element's sites, in the structure's order.", "The formation energy is relative to bcc Na, H₂ molecules and solid At₂ (a calculated form, as the solid has never been made).", "Our list of phases has no other structure of this formula, so none was compared.", "Nearly all the compounds of At from which the hull is built are copies of like elements' compounds, so a missing competing phase is likelier than usual.", "Spin–orbit coupling, left out unless a result names it, is strong in At. In our r²SCAN tests it raised four astatides' formation energies by 0.2 eV per At atom, lowered KAtF₄'s by as much, and narrowed the astatides' gaps by up to 0.9 eV.", "Astatine has no stable isotope, so this crystal is radioactive.", "The gap in r²SCAN is typically 20 to 30% too narrow, by our tests.", "With spin–orbit coupling a gap in r²SCAN is usually too narrow, so it needn't be nearer the real one than the gap without."], "values": {"formation_energy_eV_per_atom": -0.763, "energy_above_hull_meV_per_atom": 20, "band_gap_eV": 3.73, "gap_is_direct": true, "least_direct_gap_eV": 3.73, "density_g_per_cm3": 4.27, "volume_Å3_per_atom": 24.99, "magnetic_order": "none", "formation_energy_with_spin_orbit_eV_per_atom": -0.704, "band_gap_with_spin_orbit_eV": 3.16, "least_direct_gap_with_spin_orbit_eV": 3.16, "dimensions_of_bonding": 3, "is_polar": false, "nearest_neighbours_Å": {"Na–H": 2.29, "Na–At": 3.27}, "neighbours": {"Na1": "4 H at 2.41 Å [NaH₄, with angles of 95 and 147°]", "Na2": "1 H at 2.29 Å and 5 At (4 at 3.27 and 1 at 3.36 Å) [NaHAt₅ octahedron]", "H": "5 Na (1 at 2.29 and 4 at 2.41 Å)", "At": "5 Na (4 at 3.27 and 1 at 3.36 Å)"}, "shortest_distances_of_other_pairs_Å": {"Na–Na": 3.27}, "lowest_mixture_of_other_formulas": [{"formula": "NaAt", "space_group": "Fm-3m", "share_of_atoms": 0.5, "formation_energy_eV_per_atom": -1.276, "structure_is_by_analogy": true}, {"formula": "NaH", "space_group": "Fm-3m", "share_of_atoms": 0.5, "formation_energy_eV_per_atom": -0.288, "structure_is_from": "the Materials Project"}], "energy_above_that_mixture_meV_per_atom": 20}, "structure": {"origin_choice": 2, "cell": {"a": 4.625, "c": 9.348}, "sites": [["Na", "2a", 0.75, 0.25, 0], ["Na", "2c", 0.25, 0.25, 0.3191], ["H", "2c", 0.25, 0.25, 0.0738], ["At", "2c", 0.25, 0.25, 0.6786]], "relaxed_in": "r²SCAN", "before_relaxation": {"source": "a guess, made by putting other elements into another crystal's structure, with its cell estimated from like compounds, by learned potentials and a fit to DFT's volumes", "space_group": "P4/nmm", "origin_choice": 2, "cell": {"a": 4.645, "c": 9.233}, "sites": [["Na", "2a", 0.75, 0.25, 0], ["Na", "2c", 0.25, 0.25, 0.3225], ["H", "2c", 0.25, 0.25, 0.0764], ["At", "2c", 0.25, 0.25, 0.6859]]}}, "notes_on_the_results": {"notes": ["Through its 4 H, Na1 shares edges with 4 Na, and corners with 8 Na (Na–H–Na 107 to 147°). Through its 1 H, Na2 shares corners with 4 Na (Na–H–Na 107°). That count leaves out At.", "The relaxed crystal is itself among the listed phases, one built by analogy with a form of Na₂HI.", "No moments survive from a start with parallel spins.", "The band gap is direct, at Z."]}, "run_times": {"relaxation_and_ground_state": ["The learned potential PET-MAD, first guess at the structure, which DFT may not use (8 atoms): 10 s on 4 vCPUs (Intel Xeon).", "Our DFT code, r²SCAN single point, 3 runs (8 atoms): from 5 s (36 k-points) to 19 s (75 k-points, spin-polarised) on 4 vCPUs (Intel Xeon), summing to 35 s.", "Our DFT code, r²SCAN relaxation (8 atoms, 75 k-points, 16 steps): 73 s on 4 vCPUs (Intel Xeon).", "Our DFT code, r²SCAN single point with band energies, 2 runs (8 atoms, 75 k-points): 8 s (bands at 12 k-points) and 15 s (bands at 60 k-points) on 4 vCPUs (Intel Xeon).", "Our DFT code, r²SCAN+SOC single point with band energies (8 atoms, 36 k-points, bands at 10 k-points): 53 s on 4 vCPUs (Intel Xeon).", "Our DFT code, r²SCAN+SOC single point with band energies (8 atoms, 36 k-points, with a search for the band edges over many further k-points): 76 s on 16 vCPUs (Intel Xeon).", "Together these used 33 vCPU-minutes."]}}